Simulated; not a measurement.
{"formula": "CsLaW2O8", "space_group": "C2/c", "property": "relaxed structure and formation energy", "method": {"name": "r²SCAN", "program": "dft", "known_error": "On oxides and halides in our tests, it missed measured formation enthalpies by 0.07 eV per atom and volumes by 1% on average. Its competing phases and elements may have used any of our builds. Put on one zero, their energies agreed within 0.13 meV per atom in nine of ten, but about one magnetic run in fifty ended in another state."}, "notes": ["A learned potential took the relaxation's first steps, and DFT finished it. No distortion of lower symmetry was looked for, except any that an order of spins or orbitals brings, so the crystal may be unstable against one.", "The values with spin–orbit coupling rest on a further run, with no atom moved. All the others leave it out.", "The hull is built from a list of measured and predicted phases of these elements, in the same method. Most of those were relaxed by a learned potential and then loosely by DFT, which in a few left the potential's cell as it was.", "In our tests the cohesive energies of 22 transition metals missed by 0.4 eV per atom on average, and a compound carries its elements' errors in proportion.", "A label such as O1 counts that element's sites, in the structure's order.", "The formation energy is relative to bcc Cs, double hcp La, bcc W and O₂ molecules.", "The relaxed crystal is itself among the listed phases, one from the Materials Project.", "In a wide-gap oxide of Ti, V, Nb, Ta, Mo or W, the gap in r²SCAN is typically 0 to 15% below the measured edge of absorption, by our tests."], "structure": {"cell": {"a": 10.974, "b": 10.924, "c": 7.762, "beta": 130.3}, "sites": [["Cs", "4e", 0, 0.1952, 0.25], ["La", "4e", 0, 0.7738, 0.25], ["W", "8f", 0.1884, 0.4978, 0.7272], ["O", "8f", 0.0244, 0.3968, 0.9745], ["O", "8f", 0.1396, 0.0733, 0.7022], ["O", "8f", 0.1827, 0.4348, 0.4291], ["O", "8f", 0.2343, 0.1539, 0.143]], "relaxed_in": "r²SCAN", "before_relaxation": {"source": "a calculated one from the Materials Project", "space_group": "C2/c", "cell": {"a": 11.083, "b": 11.099, "c": 7.7, "beta": 129.85}, "sites": [["Cs", "4e", 0, 0.1983, 0.25], ["La", "4e", 0, 0.7754, 0.25], ["W", "8f", 0.1897, 0.4956, 0.7222], ["O", "8f", 0.0221, 0.3956, 0.9712], ["O", "8f", 0.1378, 0.0774, 0.6982], ["O", "8f", 0.1839, 0.4363, 0.4356], ["O", "8f", 0.2282, 0.1535, 0.1355]]}}, "values": {"formation_energy_eV_per_atom": -2.763, "energy_above_hull_meV_per_atom": 0, "cohesive_energy_eV_per_atom": 6.37, "band_gap_eV": 4.21, "gap_is_direct": false, "least_direct_gap_eV": 4.24, "density_g_per_cm3": 7.18, "volume_Å3_per_atom": 14.78, "magnetic_order": "none", "formation_energy_with_spin_orbit_eV_per_atom": -2.753, "band_gap_with_spin_orbit_eV": 4.17, "least_direct_gap_with_spin_orbit_eV": 4.19, "dimensions_of_bonding": 3, "is_polar": false, "nearest_neighbours_Å": {"W–O": 1.77, "La–O": 2.45, "Cs–O": 3.02}, "neighbours": {"Cs": "12 O at 3.02 to 3.44 Å [2 more O at 3.95 Å]", "La": "8 O (4 at 2.45, 2 at 2.53 and 2 at 2.79 Å)", "W": "6 O (5 at 1.77 to 2.10 and 1 at 2.37 Å) [WO₆ octahedron, uneven bonds, angles 73 to 103°]", "O1": "2 W at 1.96 and 2.10 Å (107° apart), 1 La at 2.45 Å and 1 Cs at 3.20 Å", "O2": "1 W at 1.79 Å, 1 La at 2.45 Å and 2 Cs at 3.08 and 3.44 Å", "O3": "2 W at 1.77 and 2.37 Å (138° apart) and 2 Cs at 3.02 and 3.03 Å", "O4": "1 W at 1.84 Å, 2 La at 2.53 and 2.79 Å and 1 Cs at 3.20 Å"}, "shortest_distances_of_other_pairs_Å": {"W–W": 3.27, "La–W": 3.69, "Cs–W": 3.86, "Cs–La": 3.9}, "lowest_mixture_of_other_formulas": [{"formula": "La2W2O9", "space_group": "P2_1/c", "share_of_atoms": 0.542, "formation_energy_eV_per_atom": -3.036, "structure_is_by_analogy": true}, {"formula": "Cs6W11O36", "space_group": "R-3c", "share_of_atoms": 0.276, "formation_energy_eV_per_atom": -2.405}, {"formula": "Cs2WO4", "space_group": "Pnma", "share_of_atoms": 0.182, "formation_energy_eV_per_atom": -2.377, "structure_is_from": "the Materials Project"}], "energy_above_that_mixture_meV_per_atom": -21}, "notes_on_the_results": {"notes": ["Through its 8 O, La shares edges with 2 La and 2 W, and corners with 6 W. Through its 6 O, W shares edges with 1 La and 1 W, and corners with 3 La and 2 W (W–O–W 138°). That count leaves out Cs.", "The La₂W₂O₉ in the mixture lies 4 meV per atom below a measured form, which is in space group P-1 (COD 1507758).", "Learned potentials relaxed some other structures of this formula and put them higher, and DFT didn't calculate them. The nearest is in space group P-3m1, and is estimated to lie about 65 meV per atom higher.", "No moments survive from a start with parallel spins.", "The band gap is indirect, from Γ to a point near k = (0, 0.52, 0). The least direct gap lies at a point near k = (0, 0.27, 0). Here k is in the reciprocal axes of the conventional cell."]}, "run_times": {"relaxation_and_ground_state": ["The learned potential PET-MAD, first guess at the structure, which DFT may not use (24 atoms): 19 s on 4 vCPUs (AMD EPYC).", "r²SCAN single point, 2 runs (24 atoms): 16 s (24 k-points) and 37 s (3×3×3 k-mesh, spin-polarised) on 4 vCPUs (Intel Xeon).", "r²SCAN single point (24 atoms, 5×5×5 k-mesh): 17 s on 16 vCPUs (Intel Xeon).", "r²SCAN relaxation (24 atoms, 3×3×3 k-mesh, 7 steps): 21 s on 16 vCPUs (Intel Xeon).", "r²SCAN single point with band energies (24 atoms, 3×3×3 k-mesh, bands at 76 k-points): 33 s on 16 vCPUs (Intel Xeon).", "r²SCAN single point with band energies (24 atoms, 3×3×3 k-mesh, bands at 14 k-points): 39 s on 4 vCPUs (Intel Xeon).", "r²SCAN+SOC single point with band energies (24 atoms, 24 k-points, bands at 12 k-points): 27 s on 16 vCPUs (Intel Xeon).", "Together these used 34 vCPU-minutes."]}}